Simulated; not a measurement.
{"formula": "TiPt", "space_group": "Pmma", "property": "formation and cohesive energy", "units": {"formation energy": "eV per atom", "cohesive energy": "eV per atom"}, "notes": ["These energies are for 0 K, without zero-point motion, and without spin–orbit coupling unless their method names it.", "The starting structure is a calculated one from the Materials Project, with 4 atoms in the primitive cell.", "Each ground state has the lowest of a few collinear magnetic orders, which needn't be the real crystal's.", "A method without structure_from relaxed the crystal itself. Its time sums all of its runs on this crystal, with any search of magnetic orders. A method with structure_from starts from that ground state, whose runs its time leaves out, and so does one with relaxed_again_from, which then relaxes the crystal by its own method. Runs on elements and free atoms, which many crystals share, are mostly left out too. Machines differ, so like runs' times can differ severalfold. K-points are counted before symmetry."], "notes_on_several_methods": [{"methods": ["r²SCAN", "r²SCAN, corrected for spin–orbit coupling"], "note": "Its formation energy is from ω-Ti (space group P6/mmm, lower in r²SCAN than its usual form) and fcc Pt (space group Fm-3m)."}], "calculated": {"learned potentials": [{"method": "MACE-MPA-0 (a learned potential that was trained on PBE), at its own relaxed structure and not DFT's", "program": "UPET 0.3.1; MACE 0.3.16; ASE 3.30", "values": {"formation energy": -0.935}, "vCPU_hours": 0.58, "longest_run": "The learned potentials MACE-MPA-0, PET-MAD, PET-OMat and PET-OMATPES, relaxation in each (4 atoms): 49 s on 4 vCPUs (AMD EPYC)", "time_is_shared_with": ["PET-OMATPES", "PET-OMat"]}, {"method": "PET-OMat (a learned potential that was trained on PBE), at its own relaxed structure and not DFT's", "program": "UPET 0.3.1; MACE 0.3.16; ASE 3.30", "values": {"formation energy": -0.938}, "vCPU_hours": 0.58, "longest_run": "The learned potentials MACE-MPA-0, PET-MAD, PET-OMat and PET-OMATPES, relaxation in each (4 atoms): 49 s on 4 vCPUs (AMD EPYC)", "time_is_shared_with": ["PET-OMATPES", "MACE-MPA-0"]}, {"method": "PET-OMATPES (a learned potential that was trained on r²SCAN), at its own relaxed structure and not DFT's", "program": "UPET 0.3.1; MACE 0.3.16; ASE 3.30", "values": {"formation energy": -1.017}, "vCPU_hours": 0.58, "longest_run": "The learned potentials MACE-MPA-0, PET-MAD, PET-OMat and PET-OMATPES, relaxation in each (4 atoms): 49 s on 4 vCPUs (AMD EPYC)", "time_is_shared_with": ["PET-OMat", "MACE-MPA-0"]}], "the local density approximation": [{"method": "LDA", "program": "our DFT code", "notes": ["Its PAW files were made for PBE, and in tests two programs' LDA formation energies typically differed by 0.01 eV per atom, and by 0.02 in oxides."], "values": {"formation energy": -0.963}, "magnetic_order": "none", "vCPU_hours": 0.2, "longest_run": "Our DFT code, LDA single point (8 atoms, 294 k-points, spin-polarised, light settings): 17 s on 4 vCPUs (Intel Xeon)"}], "GGAs": [{"method": "AM05", "program": "VASP 6.6.1", "values": {"formation energy": -0.929}, "magnetic_order": "none"}, {"method": "BLYP", "program": "our DFT code", "values": {"formation energy": -0.955}, "magnetic_order": "none", "vCPU_hours": 0.25, "longest_run": "Our DFT code, BLYP single point with band energies (4 atoms, 686 k-points, bands at 525 k-points): 18 s on 4 vCPUs (AMD EPYC)"}, {"method": "PBE", "program": "VASP 6.6.1", "values": {"formation energy": -0.928}, "magnetic_order": "none"}, {"method": "PBE", "program": "our DFT code", "values": {"formation energy": -0.928}, "magnetic_order": "none", "vCPU_hours": 0.35, "longest_run": "Our DFT code, PBE single point (8 atoms, 256 k-points, spin-polarised, light settings): 20 s on 4 vCPUs (Intel Xeon)"}, {"method": "PBEsol", "program": "our DFT code", "values": {"formation energy": -0.944}, "magnetic_order": "none", "vCPU_hours": 0.21, "longest_run": "Our DFT code, PBEsol single point (8 atoms, 256 k-points, spin-polarised, light settings): 17 s on 4 vCPUs (Intel Xeon)"}, {"method": "PBEsol", "program": "VASP 6.6.1", "values": {"formation energy": -0.946}, "magnetic_order": "none"}, {"method": "revPBE", "program": "our DFT code", "values": {"formation energy": -0.918}, "magnetic_order": "none", "vCPU_hours": 0.27, "longest_run": "Our DFT code, revPBE single point with band energies (4 atoms, 672 k-points, bands at 525 k-points): 26 s on 4 vCPUs (Intel Xeon)"}, {"method": "RPBE", "program": "our DFT code", "values": {"formation energy": -0.914}, "magnetic_order": "none", "vCPU_hours": 0.2, "longest_run": "Our DFT code, RPBE single point with band energies (4 atoms, 686 k-points, bands at 525 k-points): 19 s on 4 vCPUs (AMD EPYC)"}], "GGAs with dispersion forces": [{"method": "BEEF-vdW", "program": "VASP 6.6.1", "notes": ["Its formation energy is from hcp Ti (space group P6_3/mmc) and fcc Pt (space group Fm-3m, ferromagnetic in BEEF-vdW, unlike the real metal)."], "values": {"formation energy": -0.876}, "magnetic_order": "none"}, {"method": "optB86b-vdW", "program": "VASP 6.6.1", "values": {"formation energy": -0.945}, "magnetic_order": "none"}, {"method": "optB88-vdW", "program": "VASP 6.6.1", "values": {"formation energy": -0.96}, "magnetic_order": "none"}, {"method": "PBE+D3", "program": "our DFT code", "values": {"formation energy": -0.948}, "magnetic_order": "none", "vCPU_hours": 0.29, "longest_run": "Our DFT code, PBE+D3 single point (8 atoms, 256 k-points, spin-polarised, light settings): 24 s on 4 vCPUs (Intel Xeon)"}, {"method": "rev-vdW-DF2", "program": "VASP 6.6.1", "values": {"formation energy": -0.944}, "magnetic_order": "none"}, {"method": "revPBE+D3", "program": "our DFT code", "values": {"formation energy": -0.96}, "magnetic_order": "none", "vCPU_hours": 0.23, "longest_run": "Our DFT code, revPBE+D3 single point (8 atoms, 294 k-points, spin-polarised, light settings): 19 s on 4 vCPUs (AMD EPYC)"}, {"method": "rVV10", "program": "VASP 6.6.1", "values": {"formation energy": -0.889}, "magnetic_order": "none"}, {"method": "vdW-DF-cx", "program": "VASP 6.6.1", "values": {"formation energy": -0.948}, "magnetic_order": "none"}, {"method": "vdW-DF2", "program": "VASP 6.6.1", "values": {"formation energy": -0.89}, "magnetic_order": "none"}, {"method": "vdW-DF3-opt2", "program": "VASP 6.6.1", "values": {"formation energy": -0.945}, "magnetic_order": "none"}, {"method": "BEEF-vdW, with its ensemble's spread", "program": "VASP 6.6.1", "relaxed_again_from": "r²SCAN", "uncertainty_of_the_calculation": {"formation energy": 0.13}, "values": {"formation energy": -0.877}}], "meta-GGAs": [{"method": "LAK", "program": "VASP 6.6.1", "values": {"formation energy": -0.964}, "magnetic_order": "antiferromagnetic", "notes_on_the_results": {"notes": ["Its formation energy is from ω-Ti (space group P6/mmm, ferrimagnetic in LAK, unlike the real metal; LAK puts this form 16 meV per atom lower than hcp Ti) and fcc Pt (space group Fm-3m, ferromagnetic in LAK, unlike the real metal)."]}}, {"method": "MS2", "program": "VASP 6.6.1", "values": {"formation energy": -0.968}, "magnetic_order": "none"}, {"method": "revTPSS", "program": "VASP 6.6.1", "notes": ["In our tests this functional took one or more elements, which it isn't run on, to energies that seem too low by over 0.1 eV per atom. A compound could do the same."], "values": {"formation energy": -0.914}, "magnetic_order": "none"}, {"method": "r²SCAN", "program": "our DFT code", "values": {"formation energy": -0.998, "cohesive energy": 6.18}, "magnetic_order": "antiferromagnetic, undecided", "vCPU_hours": 1.1, "longest_run": "Our DFT code, r²SCAN single point with band energies (8 atoms, 1,700 k-points, bands at 327 k-points, spin-polarised): 95 s on 4 vCPUs (Intel Xeon)"}, {"method": "r²SCAN", "program": "VASP 6.6.1", "values": {"formation energy": -1.004, "cohesive energy": 6.17}, "magnetic_order": "antiferromagnetic, undecided"}, {"method": "r²SCAN", "program": "ABINIT 10.8.3", "values": {"formation energy": -1.005}, "magnetic_order": "antiferromagnetic, undecided"}, {"method": "r²SCAN+D3", "program": "our DFT code", "values": {"formation energy": -1.009}, "magnetic_order": "antiferromagnetic, undecided", "vCPU_hours": 0.56, "longest_run": "Our DFT code, r²SCAN+D3 single point (4 atoms, 540 k-points, spin-polarised, light settings): 26 s on 4 vCPUs (Intel Xeon)"}, {"method": "r²SCAN+D4", "program": "our DFT code", "values": {"formation energy": -0.995}, "magnetic_order": "antiferromagnetic, undecided", "vCPU_hours": 0.63, "longest_run": "Our DFT code, r²SCAN+D4 single point (8 atoms, 256 k-points, spin-polarised, light settings): 23 s on 4 vCPUs (AMD EPYC)"}, {"method": "r²SCAN+rVV10", "program": "our DFT code", "notes": ["Its formation energy is from ω-Ti (space group P6/mmm, lower in r²SCAN+rVV10 than its usual form) and fcc Pt (space group Fm-3m)."], "values": {"formation energy": -0.994, "cohesive energy": 6.51}, "magnetic_order": "antiferromagnetic, undecided", "vCPU_hours": 0.89, "longest_run": "Our DFT code, r²SCAN+rVV10 single point with band energies (8 atoms, 1,700 k-points, bands at 327 k-points, spin-polarised): 41 s on 16 vCPUs (AMD EPYC)"}, {"method": "SCAN", "program": "VASP 6.6.1", "values": {"formation energy": -1.196}, "magnetic_order": "antiferromagnetic, undecided", "notes_on_the_results": {"notes": ["Its formation energy is from ω-Ti (space group P6/mmm, ferrimagnetic in SCAN, unlike the real metal; SCAN puts this form 27 meV per atom lower than hcp Ti) and fcc Pt (space group Fm-3m, ferromagnetic in SCAN, unlike the real metal)."]}}, {"method": "r²SCAN+rVV10, corrected for spin–orbit coupling", "program": "our DFT code", "structure_from": "r²SCAN+rVV10", "spin_orbit_shift_from": {"formation energy": "r²SCAN+rVV10+SOC in our DFT code", "cohesive energy": "r²SCAN+rVV10+SOC in our DFT code"}, "notes": ["Its formation energy is from ω-Ti (space group P6/mmm, lower in r²SCAN+rVV10 than its usual form) and fcc Pt (space group Fm-3m)."], "values": {"formation energy": -0.989, "cohesive energy": 6.22}, "vCPU_hours": 0.47, "longest_run": "Our DFT code, r²SCAN+rVV10+SOC single point with density of states (8 atoms, 192 k-points, 1,536-point k-mesh for the density of states): 1.8 min on 16 vCPUs (AMD EPYC)"}, {"method": "r²SCAN, corrected for spin–orbit coupling", "program": "our DFT code", "structure_from": "r²SCAN", "spin_orbit_shift_from": {"formation energy": "r²SCAN+SOC in our DFT code", "cohesive energy": "r²SCAN+SOC in our DFT code"}, "values": {"formation energy": -0.994, "cohesive energy": 5.89}, "vCPU_hours": 0.61, "longest_run": "Our DFT code, r²SCAN+SOC single point with density of states (8 atoms, 192 k-points, 1,536-point k-mesh for the density of states): 9.2 min on 4 vCPUs (Intel Xeon 6975P-C)"}], "hybrid functionals": [{"method": "HSE06", "program": "our DFT code", "values": {"formation energy": -1.036}, "magnetic_order": "antiferromagnetic, undecided", "vCPU_hours": 12, "longest_run": "Our DFT code, HSE06 relaxation (8 atoms, 216 k-points, spin-polarised, 6 steps): 13 min on 16 vCPUs (AMD EPYC)", "notes_on_the_results": {"notes": ["Its formation energy is from ω-Ti (space group P6/mmm, ferrimagnetic in the lowest state that our search found in HSE06, unlike the real metal; HSE06 puts this form 38 meV per atom lower than hcp Ti) and fcc Pt (space group Fm-3m, ferromagnetic in the lowest state that our search found in HSE06, unlike the real metal; the moments lower it by about 40 meV per atom)."]}}, {"method": "HSE06+D3", "program": "our DFT code", "values": {"formation energy": -1.075}, "magnetic_order": "antiferromagnetic, undecided", "vCPU_hours": 11, "longest_run": "Our DFT code, HSE06+D3 relaxation (8 atoms, 216 k-points, spin-polarised, 6 steps): 22 min on 16 vCPUs (Intel Xeon)", "notes_on_the_results": {"notes": ["Its formation energy is from ω-Ti (space group P6/mmm, ferrimagnetic in the lowest state that our search found in HSE06+D3, unlike the real metal; HSE06+D3 puts this form 37 meV per atom lower than hcp Ti) and fcc Pt (space group Fm-3m, ferromagnetic in the lowest state that our search found in HSE06+D3, unlike the real metal; the moments lower it by about 40 meV per atom)."]}}, {"method": "HSEsol", "program": "our DFT code", "values": {"formation energy": -1.054}, "magnetic_order": "antiferromagnetic, undecided", "vCPU_hours": 14, "longest_run": "Our DFT code, HSEsol relaxation (8 atoms, 216 k-points, spin-polarised, 7 steps): 18 min on 16 vCPUs (AMD EPYC)", "notes_on_the_results": {"notes": ["Its formation energy is from ω-Ti (space group P6/mmm, ferrimagnetic in the lowest state that our search found in HSEsol, unlike the real metal; HSEsol puts this form 27 meV per atom lower than hcp Ti) and fcc Pt (space group Fm-3m, ferromagnetic in the lowest state that our search found in HSEsol, unlike the real metal)."]}}, {"method": "PBE0", "program": "our DFT code", "values": {"formation energy": -1.038}, "magnetic_order": "antiferromagnetic", "vCPU_hours": 23, "longest_run": "Our DFT code, PBE0 relaxation (8 atoms, 216 k-points, spin-polarised, 5 steps): 20 min on 16 vCPUs (AMD EPYC)", "notes_on_the_results": {"notes": ["Its formation energy is from ω-Ti (space group P6/mmm, ferrimagnetic in the lowest state that our search found in PBE0, unlike the real metal; PBE0 puts this form 38 meV per atom lower than hcp Ti) and fcc Pt (space group Fm-3m, ferromagnetic in the lowest state that our search found in PBE0, unlike the real metal)."]}}, {"method": "r²SCAN0", "program": "our DFT code", "values": {"formation energy": -1.094}, "magnetic_order": "ferrimagnetic, undecided", "vCPU_hours": 26, "longest_run": "Our DFT code, r²SCAN0 relaxation (8 atoms, 216 k-points, spin-polarised, 6 steps): 37 min on 16 vCPUs (Intel Xeon)", "notes_on_the_results": {"notes": ["Its formation energy is from ω-Ti (space group P6/mmm, ferrimagnetic in the lowest state that our search found in r²SCAN0, unlike the real metal; r²SCAN0 puts this form 99 meV per atom lower than hcp Ti) and fcc Pt (space group Fm-3m, ferromagnetic in the lowest state that our search found in r²SCAN0, unlike the real metal).", "Its ground state is ferrimagnetic by opposed spins, unequal in size or number, on sites that are all alike in the starting structure."]}}, {"method": "HSE06, corrected for spin–orbit coupling", "program": "our DFT code", "structure_from": "HSE06", "spin_orbit_shift_from": {"formation energy": "r²SCAN+SOC in our DFT code"}, "values": {"formation energy": -1.031}, "vCPU_hours": 0.8, "longest_run": "Our DFT code, r²SCAN+SOC single point with density of states (8 atoms, 192 k-points, 1,536-point k-mesh for the density of states): 3.0 min on 16 vCPUs (Intel Xeon)", "notes_on_the_results": {"notes": ["Its formation energy is from ω-Ti (space group P6/mmm, ferrimagnetic in the lowest state that our search found in HSE06, unlike the real metal; HSE06 puts this form 38 meV per atom lower than hcp Ti) and fcc Pt (space group Fm-3m, ferromagnetic in the lowest state that our search found in HSE06, unlike the real metal; the moments lower it by about 40 meV per atom)."]}}], "the RPA": [{"method": "RPA", "program": "VASP 6.6.1", "structure_from": "r²SCAN", "magnetic_order_of_its_ground_state": "antiferromagnetic, undecided", "qualified_as": {"formation energy": "from hcp Ti"}, "uncertainty_of_the_calculation": {"formation energy": 0.03, "cohesive energy": 0.33}, "notes": ["The RPA's orbitals, r²SCAN's and not PBEsol's, were chosen here partly because they matched measured energies and volumes slightly better, in tests that may have included this crystal."], "values": {"formation energy": -0.96, "cohesive energy": 6.05}}]}, "without_a_value": [{"methods": ["HSE06 in VASP"], "why": "It gave no result. The magnetic cell is over our size limit for HSE06 in VASP, which counts its volume, electrons and k-points."}, {"methods": ["r²SCAN-L in VASP"], "why": "It gave no result. The electrons did not reach self-consistency."}, {"methods": ["AFQMC on cohesion, on r²SCAN in our DFT code"], "why": "Our set-up doesn't run it: As it's set up here, AFQMC walks closed shells at one k-point, so it takes only an insulator without moments, and this crystal isn't one."}, {"methods": ["diffusion Monte Carlo on cohesion, on r²SCAN in our DFT code"], "why": "Our set-up doesn't run it: As it's set up here, diffusion Monte Carlo takes only an insulator without moments, and this crystal isn't one."}]}